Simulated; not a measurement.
{"title": "A matched pair for the selective deposition of HfO₂: Hf(NMe₂)₄, with Si(nPr)(OMe)₃ as the inhibitor, on W(110) and on ZrO₂", "precursor": "Hf(NMe₂)₄ [tetrakis(dimethylamido)hafnium]", "inhibitor": "Si(nPr)(OMe)₃ [trimethoxy(propyl)silane]", "co-reactant": "H₂O [water]", "series": ["Selective deposition: Hf(NMe₂)₄ [tetrakis(dimethylamido)hafnium], after each inhibitor, on two surfaces. The first is bare W(110), and the second is hydroxylated monoclinic ZrO₂(-111), with 4.5 bridging OH per nm²", "Selective deposition: Hf(NMe₂)₄ [tetrakis(dimethylamido)hafnium], after Si(nPr)(OMe)₃ [trimethoxy(propyl)silane], on two surfaces. The first is bare W(110), and the second is each member in turn"], "method": "Plane-wave PAW DFT, on periodic slabs. Learned potentials quenched any glass and proposed the poses and paths, and r²SCAN+rVV10 refined the lowest, so it gives the structures, bond lengths and charges. The other functionals' energies are single points on those structures, with hybrids only where the slab has a gap. A lower pose or path may exist, and only a few sorts of first reaction were searched. On a layer those were up to three sorts at what is left of the surface, and one attack on the inhibitor.", "known_errors": "Such calculations failed our test of whether they predict a measured selectivity. A kinetic rule, which we fixed beforehand, turned their energies into a call of growth on one surface, on the other, or with no selectivity. It was right for 22 of 50 published cases (44%), where always saying “no selectivity” is right for 25. Of the 25 selective cases it got 6 and had 3 backwards, and it called 9 of the other 25 selective. Where all the functionals agreed it was right for 19 of 38. On 24 further cases it got 11, as does that same guess. This tests the slabs, the energies and that rule together, and says nothing of any one energy's accuracy. The simpler comparisons of rates that are given here weren't tested themselves, and neither they nor the methods' agreement should be read as a forecast of whether or where a film grows. Each surface is one small, ideal patch, which is taken to stay as it is. A rate is that of the most reactive site that was found, however scarce, so a face with few such sites can seem as reactive as one with many. Steps, grain boundaries, dirt, later reactions, the precursor's decomposition in the gas and the growth of nuclei are left out, so a ratio of first steps' rates isn't a film's selectivity. This method's transition states missed our check against measurements: r²SCAN+rVV10 put 18 of 19, mostly of small molecules on silicon and metals, lower against the gas than experiments do, and was off by 0.38 eV on average (76% of their mean size, or 3.7 decades in a rate at 250 °C), and rev-vdW-DF2 by 0.30 eV (59%). A second check judged r²SCAN+rVV10's mean errors by pass marks that we fixed beforehand. Its measurements are mostly of small molecules, and its desorptions mostly of weakly bound ones, near 200 K. The 55 free-energy barriers to desorption from metals were 22% off, mostly too high, which passes, but is no better than guessing one value for all (rev-vdW-DF2 was 30% off, mostly too low, and misses). Without Au and Ag r²SCAN+rVV10's error is 32%, which would miss. The 31 on bare oxides and graphite were 18% off, which passes (rev-vdW-DF2 was 29% off, and misses). The 20 prefactors of desorption were 1.5 decades off, mostly too high, which only just passes, but is no better than guessing one value for all. The 16 free-energy barriers to a first reaction on metals were 26% off, mostly too low, which misses (rev-vdW-DF2 was 26% off, mostly too low, and misses). The 14 free-energy barriers to a layer's decomposition on metals were 51% off, mostly too high, which misses, and is no better than guessing one value for all (rev-vdW-DF2 was 50% off, and misses). The worst was four times too high, in a perfect layer that left its fragments no free site, and 3 more layers gave no value. The 10 chances that a precursor reacts at a collision were 4.2 decades off, too high in 8, which misses, and is no better than guessing one value for all (rev-vdW-DF2 was 4.0 decades off, too high in 8, and misses). About half of those references are our estimates from the dose that saturates a face, whereas the calculation is for its best site. The 12 chances that H₂ or CH₄ reacts at a collision with a metal were 1.6 decades off, too high in 12, which passes (rev-vdW-DF2 was 1.0 decades off, too high in 10, and passes). The 43 full layers' densities were 27% off, which misses. On metals the outcome was right for 42 of 43 molecules that react on heating, and 18 of 27 that leave whole, which misses. Another 5 of its slowest cases hadn't ended. No rate was checked for a precursor of Mo, Ru or Hf, on a native oxide, or for any precursor on a layer.", "definitions": "Energies are electronic ones, in eV, with no zero-point term. A binding energy, a top and a reaction energy count from the surface and the molecule apart, and are negative where they lie lower. A reaction's top is its highest saddle, or what stands in for one, and its products may lie higher still. Its barrier is that top above the whole molecule's bound state, as it's given. No barrier was searched between that state and the gas or a path's start, so the desorption barrier is taken as the binding's size. A reaction's values are those of the site where its path was followed, and its product may lie lower at another. A table of the fastest reaction's rates takes each method's own fastest at each temperature. But on a layer each reaction's way in from the gas was followed too, and gives the top where it's the harder step. A layer's loss counts from the intact layer, with any co-reactant apart. It's that of one of the better-held molecules, so a weaker one may go sooner, and the last ones later. A method that has no value for it is given r²SCAN+rVV10's in the fates. Those and the uptakes are a freshly dosed layer's, before any co-reactant. A star marks what is bound to the surface, and ·H a molecule or ligand that has taken up a hydrogen.", "rates": {"about": "Rates are by transition-state theory, from each named method's energies on r²SCAN+rVV10's structures, with a value for each temperature. The spread is the range of the methods' logarithms. rev-vdW-DF2 and optB88-vdW are close kin, so their agreement shows little. Gases are ideal, with their translation, rigid rotation, symmetry number and spin. Calculated vibrations are r²SCAN+rVV10's harmonic ones, of the whole molecule and of the surface's light atoms that it engages. A small imaginary one counts as real, and any under 50 cm⁻¹ is raised to that. Estimated vibrations come from a rule of ours, which turns a gas's rigid motions into soft vibrations and is fitted to calculated ones, so their prefactors are only typical ones. On 919 calculated states, most of them outside that fit, it misses the free energy's thermal part by 12% on average (about 13-fold in a rate at 280 °C), and by far more with bulky ligands, so it's shifted to match a like calculated state where there is one. For a bulky precursor that is bonded or reacting on an insulator's layer, that shift instead comes from fits of ours to how tightly its structure is held, made on about 4,000 calculated states. With each face left out in turn, they miss those states' thermal part by 5% on average (about threefold in a rate at 250 °C). They're less sure in the most crowded states, and at a top that is no saddle. On a conductor's layer the same fits are used, and are less sure, since they were made on insulators. They're corrected there by half of their mean miss on the clean face, for that precursor or else for others. Every site is taken to cover 0.2 nm², to match the calculated one, to ignore its neighbours and to trap each molecule that strikes it while it's empty. Desorption follows from that by detailed balance. “At once” marks a constant over kT/h, about 10¹³ s⁻¹, where this theory fails and no spread is given. A reaction's rate is how fast an unreacted site is converted for good, if that were its only reaction. A product can fall back until its by-product leaves, or until a further step uses it up, which is assumed to take a second. Only the time that a site spends unreacted is counted, so a rate can exceed that step's. A layer's group that leaves as a molecule counts as lost only once it's in the gas. An H atom that splits off an arriving molecule on a metal is assumed not to return. The rate includes the wait for a molecule, so it can't exceed the collisions, and methods that all reach that limit may still differ on the barrier. Tunnelling, other conformers and a weakly bound molecule's free gliding are left out, so the spread isn't the whole error. These are single steps on an ideal face, and not rates of growth.", "celsius": [150, 250, 350], "pressures_Pa": {"precursor": 10, "inhibitor": 100, "co-reactant": 100}}, "surfaces": {"W(110)": {"is": "bare W(110)", "work_function_eV": {"r²SCAN+rVV10": 4.99}}, "ZrO₂": {"is": "hydroxylated monoclinic ZrO₂(-111), with 4.5 bridging OH per nm²", "note": "Every OH bridges two Zr, whereas half of those on the like face of HfO₂ are terminal, so the two differ in their sites as well as their cation.", "slab's_band_edges_from_the_vacuum_eV": {"r²SCAN+rVV10": {"highest_filled": -6.52, "lowest_empty": -2.09}, "HSE06-D3(BJ)": {"highest_filled": -7.22, "lowest_empty": -1.67}}}}, "precursor_on_the_clean_surfaces": {"W(110)": {"cell": "1.13 nm², 64 atoms before the gas, 3×3 k-points and 510 eV", "whole_molecule": {"held_by": "3 bonds between its Hf and the face's W and 3 bonds between its N and the face's W", "shortest_distances_Å": {"its Hf to the face's W": 2.97, "its N to the face's W": 2.3}, "its_most_stretched_bond": "Hf–N, by 7%", "bader_charge_of_the_bound_molecule_e": -0.37, "binding_energy_eV": {"r²SCAN+rVV10": -4.02, "rev-vdW-DF2": -3.41, "optB88-vdW": -3.36, "spread": "0.66 eV (16%)"}, "vibrations": "calculated", "desorption": {"log10_prefactor_per_second_at_250_C": 23.8, "log10_rate_constant_per_second": {"r²SCAN+rVV10": [-23.7, -14.6, -8.5], "rev-vdW-DF2": [-16.6, -8.8, -3.6], "optB88-vdW": [-15.9, -8.3, -3.2], "spread": [7.8, 6.3, 5.3]}}}, "fastest_reaction_by_r²SCAN+rVV10_at_250_C": {"equation": "Hf(NMe₂)₄ → C₈H₂₃HfN₄* + H*, by C–H scission", "sort": "scission of one of its C–H bonds", "lengths_at_its_top_Å": {"C–H, parting": 1.48}, "bader_charge_of_the_gas's_atoms_at_its_end_e": -1.24, "vibrations": "calculated", "log10_prefactor_per_second_at_250_C": 13.2}, "other_reactions": [{"equation": "Hf(NMe₂)₄ → Hf(NMe₂)₃* + NMe₂*", "doubts": ["Some of these results are doubtful; see the notes after them."], "notes_on_the_results": {"doubts": ["At 250 °C its product mostly falls back.", "One of its bonds parts where no saddle was located, so its saddle is that of another stage."]}}]}, "ZrO₂": {"cell": "1.33 nm², 126 atoms before the gas, 1×1 k-points and 540 eV", "doubts": ["Some of these results are doubtful; see the notes after them."], "whole_molecule": {"held_by": "2 bonds between its Hf and the face's O, 2 bonds between its N and the face's Zr and 1 hydrogen bond between its N and the face's H", "shortest_distances_Å": {"its Hf to the face's O": 2.16, "its N to the face's Zr": 2.42, "its N to the face's H": 1.93}, "its_most_stretched_bond": "Hf–N, by 14%", "bader_charge_of_the_bound_molecule_e": 0.07, "binding_energy_eV": {"r²SCAN+rVV10": -2.99, "rev-vdW-DF2": -2.35, "optB88-vdW": -2.74, "HSE06-D3(BJ)": -3.18, "ωB97M-V": -3.26, "spread": "0.91 eV (30%)"}, "vibrations": "calculated", "desorption": {"log10_prefactor_per_second_at_250_C": 25.3, "log10_rate_constant_per_second": {"r²SCAN+rVV10": [-8.6, -2.1, 2.3], "rev-vdW-DF2": [-1.0, 4.0, 7.4], "optB88-vdW": [-5.6, 0.3, 4.3], "HSE06-D3(BJ)": [-10.9, -3.9, 0.7], "ωB97M-V": [-11.8, -4.7, 0.1], "spread": [10.8, 8.7, 7.3]}}}, "fastest_reaction_by_r²SCAN+rVV10_at_250_C": {"equation": "O–H* + Hf(NMe₂)₄ → O–Hf(NMe₂)₃* + HNMe₂", "doubts": ["Its top is the highest structure on the lowest way through all that DFT's search calculated, and may be no true saddle.", "Some of these results are doubtful; see the notes after them."], "sort": "exchange of its NMe₂ with the face's O–H", "lengths_at_its_top_Å": {"O–H, parting": 1.19, "H–N, forming": 1.36, "Hf–O, forming": 2.13}, "reaction_energy_with_the_by_product_in_the_gas_eV": {"r²SCAN+rVV10": -3.19, "rev-vdW-DF2": -2.72, "optB88-vdW": -2.97, "HSE06-D3(BJ)": -3.5, "ωB97M-V": -3.37, "spread": "0.78 eV (24%)"}, "desorption_barrier_of_the_by_product_eV": {"r²SCAN+rVV10": 0.72, "rev-vdW-DF2": 0.64, "optB88-vdW": 0.77, "HSE06-D3(BJ)": 0.72, "ωB97M-V": 0.7, "spread": "0.13 eV (18%)"}, "vibrations": "calculated", "log10_prefactor_per_second_at_250_C": 12.8, "notes_on_the_results": {"doubts": ["An approximate top stands in for its transition state, so its rate is rough."]}}, "other_reactions": [{"equation": "Hf(NMe₂)₄ → Hf(NMe₂)₃* + NMe₂*", "notes_on_the_results": {"doubts": ["At 250 °C its product mostly falls back."]}}], "notes_on_the_results": {"doubts": ["The face has rearranged under the bound molecule, in that 1 of its Zr–O bonds parted. The binding includes that, and no barrier to it was searched for."]}}}, "inhibitor_on_the_clean_surfaces": {"W(110)": {"cell": "1.13 nm², 64 atoms before the gas, 3×3 k-points and 540 eV", "doubts": ["Some of these results are doubtful; see the notes after them."], "whole_molecule": {"held_by": "2 bonds between its Si and the face's W and 4 bonds between its O and the face's W", "shortest_distances_Å": {"its Si to the face's W": 2.61, "its O to the face's W": 2.15}, "its_most_stretched_bond": "Si–O, by 26%", "bader_charge_of_the_bound_molecule_e": -0.95, "binding_energy_eV": {"r²SCAN+rVV10": -2.41, "rev-vdW-DF2": -2.03, "optB88-vdW": -2.0, "spread": "0.41 eV (17%)"}, "vibrations": "calculated", "desorption": {"log10_prefactor_per_second_at_250_C": 21.8, "log10_rate_constant_per_second": {"r²SCAN+rVV10": [-6.4, -1.0, 2.6], "rev-vdW-DF2": [-1.8, 2.7, 5.8], "optB88-vdW": [-1.5, 3.0, 6.0], "spread": [4.9, 4.0, 3.4]}}}, "fastest_reaction_by_r²SCAN+rVV10_at_250_C": {"equation": "Si(nPr)(OMe)₃ → C₆H₁₅O₃Si* + H*, by C–H scission", "doubts": ["Some of these results are doubtful; see the notes after them."], "sort": "scission of one of its C–H bonds", "lengths_at_its_top_Å": {"C–H, parting": 1.46}, "bader_charge_of_the_gas's_atoms_at_its_end_e": -1.93, "reaction_energy_eV": {"r²SCAN+rVV10": -3.48, "rev-vdW-DF2": -2.91, "optB88-vdW": -2.77, "spread": "0.71 eV (20%)"}, "vibrations": "calculated and estimated", "log10_prefactor_per_second_at_250_C": 13.6, "notes_on_the_results": {"doubts": ["In its product's settled form a further bond (Si–O) is 53% longer than in the gas, and so has all but parted.", "Its reaction energy is that of a lower form of the product, to which no way was calculated."]}}, "other_reactions": [{"equation": "Si(nPr)(OMe)₃ → Si(nPr)(OMe)₂* + OMe*", "doubts": ["Some of these results are doubtful; see the notes after them."], "r²SCAN+rVV10": {"reaction_energy_eV": -3.14}, "notes_on_the_results": {"doubts": ["Its reaction energy is that of a lower form of the product, to which no way was calculated."]}}], "notes_on_the_results": {"doubts": ["The bound molecule has a bond far longer than in the gas (Si–O, by 26%), so it's only loosely called whole."]}}, "ZrO₂": {"cell": "1.33 nm², 126 atoms before the gas, 1×1 k-points and 540 eV", "doubts": ["Some of these results are doubtful; see the notes after them."], "whole_molecule": {"held_by": "2 bonds between its O and the face's Zr, 2 bonds between its Si and the face's O and 1 hydrogen bond between its O and the face's H", "shortest_distances_Å": {"its O to the face's Zr": 2.2, "its Si to the face's O": 1.84, "its O to the face's H": 1.5}, "its_most_stretched_bond": "Si–O, by 11%", "bader_charge_of_the_bound_molecule_e": 0.14, "binding_energy_eV": {"r²SCAN+rVV10": -2.24, "rev-vdW-DF2": -1.83, "optB88-vdW": -2.02, "HSE06-D3(BJ)": -2.48, "ωB97M-V": -2.33, "spread": "0.65 eV (29%)"}, "vibrations": "calculated", "desorption": {"log10_prefactor_per_second_at_250_C": 23.6, "log10_rate_constant_per_second": {"r²SCAN+rVV10": [-2.1, 2.8, 6.1], "rev-vdW-DF2": [2.9, 6.8, 9.5], "optB88-vdW": [0.6, 5.0, 8.0], "HSE06-D3(BJ)": [-4.9, 0.5, 4.2], "ωB97M-V": [-3.2, 1.9, 5.4], "spread": [7.8, 6.3, 5.3]}}}, "fastest_reaction_by_r²SCAN+rVV10_at_250_C": {"equation": "O–H* + Si(nPr)(OMe)₃ → O–Si(nPr)(OMe)₂* + MeOH", "sort": "exchange of its OMe with the face's O–H", "lengths_at_its_top_Å": {"O–H, parting": 1.53, "Si–O, parting": 2.52, "H–O, forming": 1.01, "Si–O, forming": 1.79}, "reaction_energy_with_the_by_product_in_the_gas_eV": {"r²SCAN+rVV10": -1.12, "rev-vdW-DF2": -0.9, "optB88-vdW": -1.05, "HSE06-D3(BJ)": -1.39, "ωB97M-V": -1.19, "spread": "0.49 eV (44%)"}, "the_same_with_the_product_settled_to_a_lower_form_which_the_rates_do_not_use_eV": {"r²SCAN+rVV10": -1.74, "rev-vdW-DF2": -1.49, "optB88-vdW": -1.65, "HSE06-D3(BJ)": -2.06, "ωB97M-V": -1.89, "spread": "0.57 eV (33%)"}, "vibrations": "calculated", "log10_prefactor_per_second_at_250_C": 13.2}, "other_reactions": [{"equation": "Si(nPr)(OMe)₃ → Si(nPr)(OMe)₂* + OMe*, with one of the face's OH pulled off it and onto the Si", "r²SCAN+rVV10": {"reaction_energy_eV": -1.87}, "notes_on_the_results": {"doubts": ["At 250 °C its product mostly falls back."]}}], "notes_on_the_results": {"doubts": ["The face has rearranged under the bound molecule, in that 1 of its Zr–O bonds parted. The binding includes that, and no barrier to it was searched for."]}}}, "inhibitor_layers": {"W(110)": {"form": "a layer of SiC₅H₁₃O₂ and CH₂O from Si(nPr)(OMe)₃, held by Si–W and O–W bonds (Si(nPr)(OMe)₃ → SiC₅H₁₃O₂* + CH₂O* + ½ H₂)", "doubts": ["Some of these results are doubtful; see the notes after them."], "molecules_in_the_cell": 3, "molecules_per_nm2": 2.0, "height_Å": 6.3, "bonds_to_the_face_of_its_largest_fragment": {"Si–W": {"for_each_molecule": 1.0, "mean_Å": 2.51}, "O–W": {"for_each_molecule": 2.0, "mean_Å": 2.21}}, "share_of_the_face_hidden_from_above": 0.98, "widest_opening_from_above_Å": 0.8, "widest_opening_with_one_missing_Å": 5.0, "energy_of_adding_the_first_eV": {"r²SCAN+rVV10": -2.94, "rev-vdW-DF2": -2.58, "optB88-vdW": -2.53, "spread": "0.41 eV (14%)"}, "loss_by_heat": {"equation": "C₅H₁₃O₂Si* → C₃H₇* + C₂H₆O₂Si*", "doubts": ["Some of these results are doubtful; see the notes after them."], "reaction_energy_eV": {"r²SCAN+rVV10": 1.3, "rev-vdW-DF2": 1.28, "optB88-vdW": 1.33, "spread": "0.05 eV (4%)"}, "vibrations": "estimated", "notes_on_the_results": {"doubts": ["By r²SCAN+rVV10 at 250 °C its product mostly falls back, so its rate of crossing is an upper limit on its decomposing by this path.", "A stretch of its way has no located saddle, and a higher one may lie there.", "Its top has no imaginary vibration among the atoms that were moved, so it's very flat, or needs more of the face to move.", "In C₅H₁₃O₂Si* → C₃H₇* + C₂H₆O₂Si* nothing was followed to the gas. Its products lie where the path ended, which may be far above their lowest places. So the molecule may decompose nearly as fast as it crosses that top.", "Its molecules also rest on the face by a fully bonded N, O or S. Scissions at that atom weren't searched, so the layer may go far sooner than this."]}}, "notes_on_the_results": {"doubts": ["The program warned of the cell with 4 molecules (density in vacuum)."]}}, "ZrO₂": {"form": "a layer of SiC₅H₁₃O₂ from Si(nPr)(OMe)₃, held by Si–O and O–Zr bonds, in place of some of the face's H (Si(nPr)(OMe)₃ + H* → SiC₅H₁₃O₂* + CH₄O)", "doubts": ["Some of these results are doubtful; see the notes after them."], "molecules_in_the_cell": 3, "molecules_per_nm2": 2.3, "height_Å": 5.3, "bonds_to_the_face": {"Si–O": {"for_each_molecule": 1.7, "mean_Å": 1.73}, "O–Zr": {"for_each_molecule": 2.0, "mean_Å": 2.33}}, "share_of_the_face_hidden_from_above": 0.91, "widest_opening_from_above_Å": 1.0, "widest_opening_with_one_missing_Å": 5.6, "face's_protons_left_in_the_cell": {"O–H": 3}, "energy_of_adding_the_first_eV": {"r²SCAN+rVV10": -1.74, "rev-vdW-DF2": -1.49, "optB88-vdW": -1.65, "HSE06-D3(BJ)": -2.06, "ωB97M-V": -1.89, "spread": "0.57 eV (33%)"}, "notes_on_the_results": {"doubts": ["Its first molecule's energy is -1.74 eV in r²SCAN+rVV10, where the separate calculation of its reactions on the clean face gave -1.12, at another site or in another pose or cell."]}}}, "precursor_on_a_full_layer": {"W(110)": {"note": "These take the layer as given, though r²SCAN+rVV10 doesn't show it to stay at 350 °C.", "cell": "1.48 nm², with 159 atoms in the slab and its layer, 2×2 k-points and a cutoff of 540 eV", "doubts": ["Some of these results are doubtful; see the notes after them."], "whole_molecule": {"held_by": "no bond or hydrogen bond, going by distances", "shortest_distances_Å": {"its H to an inhibitor's H": 2.02}, "height_of_its_Hf_above_the_undisturbed_layer's_highest_heavy_atom_Å": 1.0, "bader_charge_of_the_bound_molecule_e": 0.01, "binding_energy_eV": {"r²SCAN+rVV10": -0.89, "rev-vdW-DF2": -0.74, "optB88-vdW": -1.1, "spread": "0.36 eV (40%)"}, "vibrations": "estimated", "desorption": {"log10_prefactor_per_second_at_250_C": 19.1, "log10_rate_constant_per_second": {"r²SCAN+rVV10": [9.8, 11.6, 12.8], "rev-vdW-DF2": [11.7, "at once", "at once"], "optB88-vdW": [7.4, 9.6, 11.1], "spread": [4.3, null, null]}}}, "fastest_reaction_by_r²SCAN+rVV10_at_250_C": {"equation": "Hf(NMe₂)₄ → C₈H₂₃HfN₄* + H*, by C–H scission", "doubts": ["Some of these results are doubtful; see the notes after them."], "sort": "scission of one of its C–H bonds", "lengths_at_its_top_Å": {"C–H, parting": 1.59}, "vibrations": "estimated", "log10_prefactor_per_second_at_250_C": 10.4, "notes_on_the_results": {"doubts": ["By r²SCAN+rVV10 at 250 °C its H could return within a second, so its rate holds only if that H is carried off.", "Its saddle wasn't followed down to the reactants and the products.", "The search moved inhibitors by up to 2.5 Å across the face, and the energies include that. No barrier to those moves was calculated, so the layer may block more than this shows."]}}, "other_reactions": [{"equation": "Hf(NMe₂)₄ → Hf(NMe₂)₃* + NMe₂*", "doubts": ["Some of these results are doubtful; see the notes after them."], "notes_on_the_results": {"doubts": ["At 250 °C its product mostly falls back.", "The search moved inhibitors by up to 2.8 Å across the face, and the energies include that. No barrier to those moves was calculated, so the layer may block more than this shows."]}}, {"equation": "[CH₂O]* + Hf(NMe₂)₄ → NMe₂* + [CH₂O]Hf(NMe₂)₃*, where the inhibitor's group is in square brackets", "doubts": ["Some of these results are doubtful; see the notes after them."], "notes_on_the_results": {"doubts": ["At 250 °C its product mostly falls back.", "Its saddle wasn't followed down to the reactants and the products."]}}], "notes_on_the_results": {"doubts": ["The search moved inhibitors by up to 2.4 Å across the face, and the energies include that. No barrier to those moves was calculated, so the layer may block more than this shows."]}}, "ZrO₂": {"cell": "1.33 nm², with 186 atoms in the slab and its layer, 1×1 k-points and a cutoff of 540 eV", "doubts": ["Some of these results are doubtful; see the notes after them."], "not_searched": ["The clean face's reaction Hf(NMe₂)₄ → Hf(NMe₂)₃* + NMe₂* wasn't searched here."], "whole_molecule": {"held_by": "no bond or hydrogen bond, going by distances", "shortest_distances_Å": {"its H to an inhibitor's H": 1.96}, "height_of_its_Hf_above_the_undisturbed_layer's_highest_heavy_atom_Å": 2.2, "bader_charge_of_the_bound_molecule_e": 0.01, "binding_energy_eV": {"r²SCAN+rVV10": -0.67, "rev-vdW-DF2": -0.53, "optB88-vdW": -0.8, "HSE06-D3(BJ)": -0.76, "ωB97M-V": -0.74, "spread": "0.27 eV (40%)"}, "vibrations": "estimated", "desorption": {"log10_rate_constant_per_second": {"r²SCAN+rVV10": [12.4, "at once", "at once"], "rev-vdW-DF2": ["at once", "at once", "at once"], "optB88-vdW": [10.8, 12.4, "at once"], "HSE06-D3(BJ)": [11.4, 12.9, "at once"], "ωB97M-V": [11.6, 13.0, "at once"]}}}, "notes_on_the_results": {"doubts": ["Other bonds changed too, or an inhibitor was pushed up, and the energies include that."]}}}, "precursor_on_a_layer_with_one_molecule_missing": {"W(110)": {"note": "These take the layer as given, though r²SCAN+rVV10 doesn't show it to stay at 350 °C.", "cell": "1.48 nm², with 134 atoms in the slab and its layer, 2×2 k-points and a cutoff of 540 eV", "not_searched": ["No further reaction was searched, since in the learned potential the precursor reacts freely with the face itself."], "whole_molecule": {"held_by": "bonding of its Hf to an inhibitor's O and bonding of its N to the face's W", "shortest_distances_Å": {"its N to the face's W": 2.31, "its Hf to an inhibitor's O": 2.3}, "height_of_its_Hf_above_the_undisturbed_layer's_highest_heavy_atom_Å": -1.4, "bader_charge_of_the_bound_molecule_e": -0.02, "binding_energy_eV": {"r²SCAN+rVV10": -1.97, "rev-vdW-DF2": -1.56, "optB88-vdW": -1.9, "spread": "0.41 eV (21%)"}, "vibrations": "estimated", "desorption": {"log10_prefactor_per_second_at_250_C": 23.6, "log10_rate_constant_per_second": {"r²SCAN+rVV10": [0.1, 4.6, 7.6], "rev-vdW-DF2": [5.0, 8.6, 11.0], "optB88-vdW": [1.0, 5.3, 8.2], "spread": [4.9, 4.0, 3.4]}}}, "fastest_reaction_by_r²SCAN+rVV10_at_250_C": {"equation": "Hf(NMe₂)₄ → C₈H₂₃HfN₄* + H*, by C–H scission", "sort": "scission of one of its C–H bonds", "lengths_at_its_top_Å": {"C–H, parting": 1.47}, "reaction_energy_eV": {"r²SCAN+rVV10": -3.08, "rev-vdW-DF2": -2.47, "optB88-vdW": -2.65, "spread": "0.61 eV (20%)"}, "vibrations": "estimated", "log10_prefactor_per_second_at_250_C": 13.1, "notes_on_the_results": {"doubts": ["The search met a form of the layer that lies 0.20 eV below the one that it was given, and its energies count from that."]}}, "notes_on_the_results": {"doubts": ["The search met a form of the layer that lies 0.20 eV below the one that it was given, and its energies count from that."]}}, "ZrO₂": {"cell": "1.33 nm², with 166 atoms in the slab and its layer, 1×1 k-points and a cutoff of 540 eV", "not_searched": ["The clean face's reaction Hf(NMe₂)₄ → Hf(NMe₂)₃* + NMe₂* wasn't searched here."], "whole_molecule": {"held_by": "bonding of its Hf to the face's O and bonding of its N to the face's Zr", "shortest_distances_Å": {"its N to the face's Zr": 2.37, "its Hf to the face's O": 2.2}, "height_of_its_Hf_above_the_undisturbed_layer's_highest_heavy_atom_Å": -3.0, "bader_charge_of_the_bound_molecule_e": 0.11, "binding_energy_eV": {"r²SCAN+rVV10": -2.36, "rev-vdW-DF2": -1.63, "optB88-vdW": -2.18, "HSE06-D3(BJ)": -2.45, "ωB97M-V": -2.82, "spread": "1.19 eV (50%)"}, "vibrations": "estimated", "desorption": {"log10_prefactor_per_second_at_250_C": 26.2, "log10_rate_constant_per_second": {"r²SCAN+rVV10": [-0.5, 4.7, 8.1], "rev-vdW-DF2": [8.3, 11.8, "at once"], "optB88-vdW": [1.7, 6.4, 9.6], "HSE06-D3(BJ)": [-1.4, 3.9, 7.4], "ωB97M-V": [-5.9, 0.3, 4.4], "spread": [14.2, 11.5, null]}}}, "fastest_reaction_by_r²SCAN+rVV10_at_250_C": {"equation": "O–H* + Hf(NMe₂)₄ → O–Hf(NMe₂)₃* + HNMe₂", "sort": "exchange of its NMe₂ with the face's O–H", "lengths_at_its_top_Å": {"O–H, parting": 1.12, "H–N, forming": 1.42, "Hf–O, forming": 2.28}, "reaction_energy_with_the_by_product_in_the_gas_eV": {"r²SCAN+rVV10": -2.93, "rev-vdW-DF2": -2.39, "optB88-vdW": -2.8, "HSE06-D3(BJ)": -3.17, "ωB97M-V": -3.29, "spread": "0.90 eV (31%)"}, "desorption_barrier_of_the_by_product_eV": "The products lie under 0.1 eV higher apart than where the path ended, which may be a strained state.", "vibrations": "estimated", "log10_prefactor_per_second_at_250_C": 12.9}}}, "comparison": {"about": "These are calculated steps on ideal slabs, and no forecast of whether or where a film grows, even where the methods agree. A rule that we built on such steps called 22 of 50 published cases of selective deposition rightly (44%), where always saying “no selectivity” gets 25. What follows comes from the same states as the rates above. The precursor's uptake is how often an empty site gains it for at least a second. Where the bound molecule stays that long, every collision is assumed to count, less any that a calculated saddle before that state turns back. Otherwise it's the collisions times the chance of its likeliest reaction that leaves its central atom there. It has a range where a product can fall back or carry that atom off, or where the whole molecule, if it ignored its neighbours, would fill most sites but leaves within a second, as the further step that uses that state up takes a second or no time. Where r²SCAN+rVV10 has a by-product leave within that second, its calculated exit is the further step, and gives no range. By our own criterion the inhibitor stays where a lone molecule takes the layer's form within 100 s at 100 Pa, and then can't return to the gas within a second. A form that loses an H to a metal, or an acidic one to a bare metallic nitride's N or a metal's adsorbed O (whose hop to the metal is assumed), stays instead unless it's over 0.2 eV uphill in free energy, with that H adsorbed or gone as H₂ at 0.1 Pa, and always where we lack the H's energy. The layer is then taken to be complete, unless heat removes one of its molecules, or takes one over the top of a scission on a metal (other than a β hydrogen's), within a second, which may only thin it, and the precursor then has no rate. Nor has it where a form that wouldn't last crosses such a top, or loses one of two fragments other than H, sooner than it returns to the gas. Otherwise, where no form stays the surface is taken to be clean, though a few molecules may still break there, and where only another form does, whose layer wasn't calculated, the precursor has no rate. A layer is full by our own cut-off on what a further molecule gains, and a missing molecule's site is as it was before the inhibitor came. Further bonds, cross-links and reactions of a molecule's leftover ligands are left out, and only a few sorts of loss were searched. A form that has given off a by-product is assumed not to return, though on a hydroxylated oxide it might, by taking a neighbouring OH's proton.", "the_inhibitor's_fate": {"W(110)": {"note": "These leave out a possible way of decomposing, which wasn't searched.", "r²SCAN+rVV10": ["stays unless it decomposes", "stays unless it decomposes", "may decompose"], "rev-vdW-DF2": ["stays unless it decomposes", "stays unless it decomposes", "may decompose"], "optB88-vdW": ["stays unless it decomposes", "stays unless it decomposes", "may decompose"]}, "ZrO₂": {"note": "These leave out its decomposition, which has no calculated rate.", "r²SCAN+rVV10": ["stays unless it decomposes", "stays unless it decomposes", "stays unless it decomposes"], "rev-vdW-DF2": ["stays unless it decomposes", "stays unless it decomposes", "stays unless it decomposes"], "optB88-vdW": ["stays unless it decomposes", "stays unless it decomposes", "stays unless it decomposes"], "HSE06-D3(BJ)": ["stays unless it decomposes", "stays unless it decomposes", "stays unless it decomposes"], "ωB97M-V": ["stays unless it decomposes", "stays unless it decomposes", "stays unless it decomposes"]}}, "log10_of_the_precursor's_uptake_on_W(110)_over_that_on_ZrO₂": {"without the inhibitor": {"r²SCAN+rVV10": [0.0, 0.0, 0.0], "rev-vdW-DF2": [0.0, 0.0, 0.0], "optB88-vdW": [0.0, 0.0, 0.0], "spread": [0.0, 0.0, 0.0]}}, "at_250_C": {"the inhibitor": "By r²SCAN+rVV10, on W(110) the inhibitor stays unless it decomposes, and on ZrO₂ it stays unless it decomposes. On W(110) heat breaks up a better-held molecule of the layer in very roughly 10^2 s (C₅H₁₃O₂Si* → C₃H₇* + C₂H₆O₂Si*, +1.3 eV), though its fragments lie so high, where its path ended, that they would nearly always rejoin. What that leaves can differ from the calculated gap. On W(110) the layer may decompose far sooner than calculated, by a scission that wasn't searched. On W(110) each of its molecules keeps a reactive group on its Si, whose further reactions are left out. On W(110) no rate is given for the layer's loss by H₂O. On ZrO₂ no path was found for a loss by heat (C₅H₁₃O₂Si* + H* → C₃H₈ + C₂H₆O₂Si*), but its energy is only +0.7 eV, so heat may thin the layer. On ZrO₂ each of its molecules keeps a reactive group on its Si, whose further reactions are left out. On ZrO₂ no rate is given for the layer's loss by heat or H₂O.", "without the inhibitor": "By r²SCAN+rVV10, on W(110) the precursor binds by 4.0 eV and stays, and is assumed to be taken up at every collision, which is an upper limit, as any barrier on its way in is left out. On ZrO₂ the precursor binds by 3.0 eV and stays, and is assumed to be taken up at every collision, which is an upper limit, as any barrier on its way in is left out. On ZrO₂ the face has to rearrange to reach its bound state. Its calculated uptake is within tenfold on the two by all 3 methods. It's over 1 s⁻¹ on both by all 3 methods."}}, "run_times": {"about": "Measured hours of all the calculations that this pair draws on, most of which other records share. A card is a GPU.", "programs": ["dft", "dft", "PET-MAD-S 1.6.0", "simple-dftd3 1.7"], "r²SCAN+rVV10": {"core_hours": 2202.59}, "rev-vdW-DF2": {"core_hours": 178.59}, "optB88-vdW": {"core_hours": 185.76}, "HSE06-D3(BJ)": {"core_hours": 48.34, "card_hours": 0.17}, "ωB97M-V": {"core_hours": 250.16, "card_hours": 0.41}, "searches, and other runs": {"core_hours": 960.36, "card_hours": 0.37}}}